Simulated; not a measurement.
{"formula": "GaI3", "space_group": "P2_1/c", "property": "spin–orbit splittings at the band edges", "method": {"name": "r²SCAN with spin–orbit coupling", "program": "dft", "known_error": "In our tests on 11 semiconductors with no atom heavier than tellurium, r²SCAN's split-off energies were typically 5% under the measured ones (in Carrier and Wei, arXiv:cond-mat/0403409), while its gaps are usually too narrow, and its spin splittings have had only one test against measurement (Sakano et al., arXiv:1205.3005)."}, "notes": ["The bands, and so the gap, were made self-consistent with spin–orbit coupling, with no atom moved.", "The crystal has an inversion, which with time reversal keeps every level twofold, so no band's spins are split.", "Coordinates of k are in the reciprocal axes of the conventional cell.", "The remaining notes are on the crystal's structure and ground state.", "Only estimates put some other structures of this formula higher, so one may still be lower. They rest on stored DFT results in the DFT code's r²SCAN+D4, shifted by a fit to the scale of the DFT code's r²SCAN+rVV10. Only the shift depends on structures that a learned potential relaxed.", "In a crystal of molecules, the gap in r²SCAN+rVV10 was typically 35 to 45% narrower than by G₀W₀ in our tests.", "With spin–orbit coupling a gap in r²SCAN+rVV10 is usually too narrow, so it needn't be nearer the real one than the gap without."], "caution": "Some of these results are doubtful; see the notes after them.", "structure": {"cell": {"a": 9.546, "b": 6.008, "c": 11.78, "beta": 107.75}, "sites": [["Ga", "4e", 0.1979, 0.0016, 0.0489], ["I", "4e", 0.0007, 0.7316, 0.3801], ["I", "4e", 0.3316, 0.2438, 0.4502], ["I", "4e", 0.3334, 0.7522, 0.7135]], "relaxed_in": "r²SCAN+rVV10", "starting_structure": "a measured one from the Crystallography Open Database"}, "values": {"r²SCAN_gap_without_the_coupling_eV": 2.47, "r²SCAN_gap_with_the_coupling_eV": 2.21, "valence_top_at": "Γ", "conduction_bottom_at": "zone-boundary point k = (0.5, 0, 0)", "valence_spin_splitting_meV": 0, "valence_spin_splitting_coefficient_α_eV_Å": 0, "conduction_spin_splitting_meV": 0, "conduction_spin_splitting_coefficient_α_eV_Å": 0}, "ground_state": {"method": "r²SCAN+rVV10", "program": "dft", "energy_above_hull_meV_per_atom": 0, "magnetic_order": "none"}, "notes_on_the_results": {"notes": ["Without the coupling, the valence edge at Γ has three levels within 96 meV. With it, the second pair of levels there lies 15 meV lower than the first, and the third 418 meV lower. The closest fit to one threefold level has a split-off energy of 405 meV. That doesn't count as a value, since without the coupling another level lies only 201 meV beyond them, and may be among those pairs.", "Without the coupling, the conduction edge isn't a threefold level that lies clear of the other bands, so it gets no split-off energy."]}, "run_times": {"this_property": ["r²SCAN single point (16 atoms, 18 k-points): 21 s on 4 vCPUs (Intel Xeon).", "r²SCAN single point (16 atoms, 60 k-points): 23 s on 16 vCPUs (Intel Xeon).", "r²SCAN single point with band energies, 2 runs (16 atoms, 18 k-points): 7 s (bands at 26 k-points) and 29 s (bands at 55 k-points) on 16 vCPUs.", "r²SCAN+SOC single point with band energies (16 atoms, 18 k-points, with a search for the band edges over many further k-points): 22 s on 16 vCPUs (AMD EPYC).", "Together these used 23 vCPU-minutes."]}}